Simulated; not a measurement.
{"formula": "MgV2Ru3", "space_group": "P4/mmm", "property": "optical response and colour of a metal", "method": {"name": "r²SCAN", "program": "dft", "known_error": "In our tests on 21 metals, its reflectance near 633 nm missed the measured one by 4 percentage points in the median, but by 19 to 28 in copper, TiN and AuAl₂, and in an earlier test by 38 in VN."}, "notes": ["The spectrum is that of independent particles, without local fields or spin–orbit coupling. The free electrons' damping isn't calculated, but taken as 0.1 eV. The transitions between bands are smeared by 0.1 eV, and their lifetimes, which would smooth peaks and dips, are left out.", "A reflectance is a flat surface's at normal incidence, and the colour is that of its mirror reflection in daylight. They and ε are means over polarisations. The film is free-standing and has that mean ε, and the sunlight is AM1.5G. The sphere is far smaller than the wavelength, and a value for a range is a mean over photon energy. The dip is the lowest clear local minimum from 390 to 750 nm, and its place is only rough.", "The lowest plasmon is taken as the first energy at which ε₁ rises through zero with an ε₂ under 2, or under 5 if that zero is sharp. The strongest peak of energy loss can lie far higher. Over 8 eV ε₁ often grazes zero, so the plasmon can be many eV wide, and another zero could have counted. Its energy hasn't been tested against measurement."], "values": {"unscreened_plasma_energy_of_free_electrons_eV": 3.11, "least_unscreened_plasma_energy_over_polarisations_eV": 1.7, "polarisation_of_plasmon_and_onset": "across c", "lowest_plasmon_eV": 11.69, "interband_onset_eV": null, "reflectance_percent": {"450 nm": 65, "550 nm": 64, "633 nm": 65, "650 nm": 65}, "permittivity_at_633_nm": {"ε1": 13, "ε2": 53}, "dip_in_reflectance": {"wavelength_nm": 390, "reflectance_percent": 62}, "interband_ε2": {"0.5 eV": 25, "0.75 eV": 38, "1 eV": 44, "1.25 eV": 39, "1.5 eV": 37, "2 eV": 52, "3 eV": 27, "5 eV": 10}, "colour_CIELAB": {"L*": 84, "a*": 0, "b*": -1, "C*": 1}, "sunlight_absorbed_by_an_opaque_piece_percent": 37, "daylight_through_a_10_nm_film_percent": 8, "width_of_hyperbolic_range_eV": 0.0, "absorption_of_a_small_sphere_in_water_um2_per_um3": {"400 to 700 nm": 6.8, "700 to 1350 nm": 2.3}, "mean_interband_ε2_from_800_to_2500_nm": 38}, "structure": {"cell": {"a": 2.998, "c": 9.282}, "sites": [["Mg", "1a", 0, 0, 0], ["V", "2g", 0, 0, 0.3314], ["Ru", "1d", 0.5, 0.5, 0.5], ["Ru", "2h", 0.5, 0.5, 0.1903]], "relaxed_in": "r²SCAN", "starting_structure": "a calculated one from the Open Quantum Materials Database"}, "ground_state": {"method": "r²SCAN", "program": "dft", "energy_above_hull_meV_per_atom": 0, "magnetic_order": "none"}, "notes_on_the_results": {"notes": ["The free electrons' plasma energy is 3.11 eV (3.6 across c and 1.7 along c). The plasmon is given for light polarised across c, where the crystal conducts best. That polarisation's ε₁ first rises through zero at 0.45 eV, but with an ε₂ of 35 that is too damped to count as a plasmon. The lowest zero that is sharp, or has little loss, is the plasmon at 11.69 eV.", "Up to 8 eV, the mean ε₂ of the transitions between bands has local peaks of 46 at 0.9 eV and 54 at 1.9 eV. For light polarised across c, the ε₂ of the transitions between bands is already over 1 at 0.3 eV, the lowest energy that is looked at, so no onset is given. A clear window, in which it stays under 1 just above the plasmon, is looked for only where the plasmon lies under 5 eV.", "At 633 nm, depending on the polarisation, it reflects 63% across c and 69% along c, a contrast of 5 points by the unrounded values.", "The absorption of a small sphere of it in water has no strong, clear peak between 0.5 and 5 eV, but rises to 40 μm² per μm³ by 5 eV. The sphere's plasmon needs ε₁ near −3.5 and a small ε₂.", "From 2.10 eV to 2.45 eV, ε₁ is negative for one polarisation and positive for another, and that is the widest of several such stretches. But to count as hyperbolic it has to be larger in size than ε₂ in both, and no such range is 0.05 eV wide. Within that stretch it comes nearest at 2.39 eV, where ε is 5.8 + 46i across c and −4.8 + 42i along c."]}, "run_times": {"this_property": ["r²SCAN single point with independent-particle optics (6 atoms, 726 k-points, 363-point k-mesh for the optics, 95 bands, k·p interpolation between the k-points): 52 s on 4 vCPUs (AMD EPYC)."]}}